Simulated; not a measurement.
{"formula": "Co20Al3B6", "space_group": "Fm-3m", "property": "surface energy and work function", "of": {"face": "(1 0 0)", "terminations": ["B, with 2 Al at 0.27 Å beneath it as cut", "4 Co, with 4 Co at 0.57 Å and Co4AlB4 at 1.79 Å beneath it as cut"]}, "method": {"name": "r²SCAN on a slab", "program": "dft", "known_error": "In our r²SCAN tests on four faces of Fe and Ni, work functions were 0.25 to 1.0 eV too low, and Fe's mean surface energy matched measurement; other magnets' are untested."}, "notes": ["The slab was started in the crystal's magnetic order, and no other was tried at the face.", "The surface stress is rough: in our test on one face of a metal, it went from 0.8 to 1.9 N/m with the mesh and the thickness.", "The moments are sizes, for each element's outermost atoms, however deep those lie. Each is within a sphere whose radius is about 0.4 of its atom's shortest bond, so a change in that bond at the face changes the value by that alone.", "The slab's two sides differ, so its energy and stress are their means, and any pair of numbers is in the order of the terminations.", "The slab is bare and stoichiometric. A learned potential (PET-OMat) chose its cut and starting positions, from which r²SCAN relaxed it, with its middle held. A reconstruction may have been missed, and no other thickness was tried.", "The remaining notes are on the crystal's structure and ground state.", "r²SCAN puts the magnetic metals Cr, Fe and Co too low in energy beside many of their compounds, so one that has been made can seem unstable, most of all where that element is among its competing phases.", "r²SCAN can give a metal moments that are too large, or that the real one lacks, and can choose the wrong order."], "structure": {"cell": {"a": 10.398}, "sites": [["Co", "32f", 0.3824, 0.3824, 0.3824], ["Co", "48h", 0, 0.1719, 0.1719], ["Al", "4a", 0, 0, 0], ["Al", "8c", 0.25, 0.25, 0.25], ["B", "24e", 0.2757, 0, 0]], "relaxed_in": "r²SCAN", "starting_structure": "a calculated one from the Materials Project", "slab": {"atoms": 58, "thickness_A": 10.4, "surface_cell": {"a": 7.35, "b": 7.35, "gamma": 90.0}}}, "values": {"mean_surface_energy_J_per_m2": 2.62, "work_function_eV": [4.56, 4.41], "mean_tensile_surface_stress_averaged_over_directions_N_per_m": 0.8, "outer_atoms_move_out_from_slab_middle_A": [{"B": -0.47}, {"Co": -0.1}], "moment_within_spheres_of_topmost_atoms_μB": [{"Co": 1.31}, {"Co": 1.82}], "their_moment_within_spheres_in_the_crystal_μB": [{"Co": 1.51}, {"Co": 1.51}]}, "ground_state": {"method": "r²SCAN", "program": "dft", "energy_above_hull_meV_per_atom": 34, "magnetic_order": "ferromagnetic"}, "notes_on_the_results": {"notes": ["The cut breaks 37.0 Co–Co (2.30 to 2.57 Å), 29.6 Co–Al (2.38 to 2.84 Å) and 14.8 Co–B (2.05 to 2.09 Å) bonds per nm², for the two new faces together.", "Another cut of this face gives 2.65 J/m²."]}, "run_times": {"this_property": ["The learned potential PET-OMat, first guess at the structure, which DFT may not use (29 atoms): 9 s on 4 vCPUs (Intel Xeon).", "The learned potential PET-OMat, screening and relaxations of candidate slabs, 3 runs (at most 96 atoms): from 40 s (1 face) to 65 s (3 faces) on 16 vCPUs, summing to 2.4 min.", "r²SCAN relaxation in a fixed cell, 2 runs (58 atoms, 25 k-points, spin-polarised, cell with vacuum, 5 steps): 92 s to 2.9 min each on 16 vCPUs.", "r²SCAN single point, 2 runs (58 atoms, 64 k-points, spin-polarised, cell with vacuum): 2.0 to 2.1 min each on 16 vCPUs (AMD EPYC).", "r²SCAN single point, 3 runs (29 atoms, spin-polarised): from 8 s (704 k-points) to 9 s (864 k-points) on one H100 GPU, summing to 25 s.", "r²SCAN relaxation in a fixed cell, 3 runs (spin-polarised, cell with vacuum): from 2.0 min (58 atoms, 25 k-points, 5 steps) to 4.7 min (87 atoms, 20 k-points, 5 steps) on 16 vCPUs (AMD EPYC), summing to 8.9 min.", "r²SCAN single point, 3 runs (spin-polarised, cell with vacuum): from 2.6 min (58 atoms, 64 k-points) to 4.8 min (87 atoms, 48 k-points) on 16 vCPUs (AMD EPYC), summing to 10 min.", "Together these used 8.0 vCPU-hours and 25 s of an H100.", "These runs were for 5 cuts of its faces together."]}}